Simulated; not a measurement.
{"formula": "CsMnIO6", "space_group": "P312", "property": "relaxed structure and formation energy", "method": {"name": "r²SCAN", "program": "dft", "known_error": "On oxides and halides in our tests, it missed measured formation enthalpies by 0.07 eV per atom and volumes by 1% on average. Its competing phases and elements may have used any of our builds. Put on one zero, their energies agreed within 0.13 meV per atom in nine of ten, but about one magnetic run in fifty ended in another state."}, "notes": ["A learned potential took the relaxation's first steps, and DFT finished it. No distortion of lower symmetry was looked for, except any that an order of spins or orbitals brings, so the crystal may be unstable against one.", "The values with spin–orbit coupling rest on a further run, with no atom moved and the spins started along c. All the others leave it out.", "The hull is built from a list of measured and predicted phases of these elements, in the same method. Most of those were relaxed by a learned potential and then loosely by DFT, which in a few left the potential's cell as it was.", "In our tests the cohesive energies of 22 transition metals missed by 0.4 eV per atom on average, and a compound carries its elements' errors in proportion.", "Our list of phases has no other structure of this formula, so none was compared.", "Its gap is called direct or indirect in the zone of the magnetic cell, which is twice as large as the crystal's primitive cell and folds its bands.", "r²SCAN can choose the wrong magnetic order, or give one to a crystal that really has none."], "caution": "Some of these results are doubtful; see the notes after them.", "values": {"formation_energy_eV_per_atom": -1.24, "energy_above_hull_meV_per_atom": 0, "cohesive_energy_eV_per_atom": 3.71, "band_gap_eV": 2.45, "gap_is_direct": false, "least_direct_gap_eV": 2.51, "density_g_per_cm3": 4.52, "volume_Å3_per_atom": 16.75, "magnetic_order": "antiferromagnetic", "kind_of_order_is_decided_in_this_method": true, "net_moment_μB_per_formula_unit": 0.0, "formation_energy_with_spin_orbit_eV_per_atom": -1.23, "band_gap_with_spin_orbit_eV": 2.44, "dimensions_of_bonding": 3, "is_polar": false, "nearest_neighbours_Å": {"I–O": 1.89, "Mn–O": 1.9, "Cs–O": 3.05}, "neighbours": {"Cs": "6 O at 3.05 Å [6 more O at 3.91 Å]", "Mn": "6 O at 1.90 Å [MnO₆ octahedron, angles 80 to 98°]", "I": "6 O at 1.89 Å [IO₆ octahedron, angles 80 to 98°]", "O": "1 I at 1.89 Å, 1 Mn at 1.90 Å (I–O–Mn 100°) and 1 Cs at 3.05 Å"}, "lowest_mixture_of_other_formulas": [{"formula": "CsIO3", "space_group": "Pmn2_1", "share_of_atoms": 0.556, "formation_energy_eV_per_atom": -1.02, "structure_is_from": "the Materials Project"}, {"formula": "MnO2", "space_group": "P4_2/mnm", "share_of_atoms": 0.333, "formation_energy_eV_per_atom": -2.008, "structure_is_from": "the Materials Project"}, {"formula": "O2", "space_group": "C2/m", "share_of_atoms": 0.111, "formation_energy_eV_per_atom": -0.028, "structure_is_from": "the Materials Project"}], "energy_above_that_mixture_meV_per_atom": 0}, "structure": {"cell": {"a": 5.039, "c": 6.857}, "sites": [["Cs", "1a", 0, 0, 0], ["Mn", "1d", "1/3", "2/3", 0.5], ["I", "1f", "2/3", "1/3", 0.5], ["O", "6l", 0.3821, 0.0019, 0.6549]], "relaxed_in": "r²SCAN", "before_relaxation": {"source": "a calculated one, made by putting other elements into a structure from the Materials Project or the Crystallography Open Database and relaxing it with the learned potential PET-OMat", "space_group": "P312", "cell": {"a": 5.131, "c": 6.886}, "sites": [["Cs", "1a", 0, 0, 0], ["Mn", "1d", "1/3", "2/3", 0.5], ["I", "1f", "2/3", "1/3", 0.5], ["O", "6l", 0.3848, 0.0039, 0.6574]]}}, "notes_on_the_results": {"notes": ["Through its 6 O, Mn shares edges with 3 I. Through its 6 O, I shares edges with 3 Mn. That count leaves out Cs.", "The formation energy is relative to bcc Cs, antiferromagnetic δ-Mn (lower in r²SCAN than its usual form), solid I₂ and O₂ molecules.", "The relaxed crystal is itself among the listed phases, one from OQMD.", "Without a U, the gap in r²SCAN of a compound with moments on an open d shell can be several times too narrow."]}, "run_times": {"relaxation_and_ground_state": ["r²SCAN single point, 10 runs: from 7 s (9 atoms, 81 k-points, light settings) to 25 s (18 atoms, 48 k-points, spin-polarised, light settings) on 4 vCPUs (Intel Xeon), summing to 2.8 min.", "r²SCAN single point (18 atoms, 162 k-points, spin-polarised): 10 s on 16 vCPUs (AMD EPYC).", "r²SCAN relaxation (9 atoms, 81 k-points, spin-polarised, 6 steps): 28 s on 4 vCPUs (Intel Xeon).", "r²SCAN single point with band energies, 3 runs (18 atoms, spin-polarised): from 6 s (24 k-points, bands at 14 k-points) to 71 s (162 k-points, bands at 86 k-points) on 16 vCPUs, summing to 2.0 min.", "r²SCAN+SOC single point with band energies (18 atoms, 24 k-points, bands at 14 k-points): 21 s on 16 vCPUs (Intel Xeon).", "Together these used 53 vCPU-minutes."]}}